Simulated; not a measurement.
{"formula": "ZrFe6P4", "space_group": "P-6m2", "property": "surface energy and work function", "of": {"face": "(1 0 -1 0)", "terminations": ["half a plane of Fe, with 2 Fe at 0.31 Å beneath it as cut", "half a plane of Fe, with 2 P at 1.26 Å beneath it as cut"]}, "method": {"name": "r²SCAN on a slab", "program": "dft", "known_error": "In our r²SCAN tests on four faces of Fe and Ni, work functions were 0.25 to 1.0 eV too low, and Fe's mean surface energy matched measurement; other magnets' are untested."}, "notes": ["The surface stress is rough: in our test on one face of a metal, it went from 0.8 to 1.9 N/m with the mesh and the thickness.", "The moments are sizes, for each element's outermost atoms, however deep those lie. Each is within a sphere whose radius is about 0.4 of its atom's shortest bond, so a change in that bond at the face changes the value by that alone.", "The cut leaves half of one plane on each side, and a face that ends in a whole plane can have very different values.", "The slab's two sides differ, so its energy and stress are their means, and any pair of numbers is in the order of the terminations.", "The slab is bare and stoichiometric. A learned potential (PET-OMat) chose its cut and starting positions, from which r²SCAN relaxed it, with its middle held. A reconstruction may have been missed, and no other thickness was tried.", "The remaining notes are on the crystal's structure and ground state.", "r²SCAN puts the magnetic metals Cr, Fe and Co too low in energy beside many of their compounds, so one that has been made can seem unstable, most of all where that element is among its competing phases.", "r²SCAN can give a metal moments that are too large, or that the real one lacks, and can choose the wrong order."], "caution": "Some of these results are doubtful; see the notes after them.", "structure": {"cell": {"a": 6.533, "c": 3.547}, "sites": [["Zr", "1a", 0, 0, 0], ["Fe", "3j", 0.5407, 0.4593, 0], ["Fe", "3k", 0.2025, 0.7975, 0.5], ["P", "1c", "1/3", "2/3", 0], ["P", "3k", 0.8171, 0.1829, 0.5]], "relaxed_in": "r²SCAN", "starting_structure": "a guess, made by putting other elements into another crystal's structure, and relaxing or resizing it with learned potentials", "slab": {"atoms": 88, "thickness_A": 11.3, "surface_cell": {"a": 6.53, "b": 14.19, "gamma": 90.0}}}, "values": {"mean_surface_energy_J_per_m2": 1.92, "work_function_eV": [3.96, 4.01], "mean_tensile_surface_stress_averaged_over_directions_N_per_m": 0.6, "outer_atoms_move_out_from_slab_middle_A": [{"Fe": 0.12}, {"Fe": -0.07}], "moment_within_spheres_of_topmost_atoms_μB": [{"Fe": 3.09}, {"Fe": 2.62}], "their_moment_within_spheres_in_the_crystal_μB": [{"Fe": 1.2}, {"Fe": 1.2}]}, "ground_state": {"method": "r²SCAN", "program": "dft", "energy_above_hull_meV_per_atom": 45, "magnetic_order": "antiferromagnetic"}, "notes_on_the_results": {"notes": ["The slab was started in the crystal's magnetic order, and no other was tried, but the spins of some Fe atoms near a face turned over.", "The cut breaks 25.9 Fe–P (2.19 to 2.39 Å), 21.6 Fe–Fe (2.47 to 2.72 Å) and 12.9 Zr–Fe (2.88 to 3.30 Å) bonds per nm², for the two new faces together.", "Another cut of this face gives 1.89 J/m², as the mean of its two sides.", "The remaining notes are on the crystal's structure and ground state.", "In its magnetic order, a distortion shifts atoms by up to 0.03 Å, which is averaged out in the structure that is given."]}, "run_times": {"this_property": ["The learned potential PET-OMat, first guess at the structure, which DFT may not use (22 atoms): 12 s on 4 vCPUs (Intel Xeon).", "The learned potential PET-OMat, screening and relaxations of candidate slabs, 4 runs: from 52 s (at most 96 atoms, 1 face) to 2.4 min (at most 96 atoms, 5 faces) on 16 vCPUs (AMD EPYC), summing to 7.0 min.", "r²SCAN relaxation in a fixed cell, 5 runs (spin-polarised, cell with vacuum): from 2.4 min (44 atoms, 36 k-points, 9 steps) to 17 min (88 atoms, 18 k-points, 12 steps) on 16 vCPUs, summing to 34 min.", "r²SCAN single point, 9 runs (spin-polarised): from 55 s (22 atoms, 810 k-points) to 15 min (22 atoms, 1,215 k-points) on 16 vCPUs (AMD EPYC), summing to 45 min.", "Together these used 23 vCPU-hours.", "These runs were for 5 cuts of its faces together."]}}